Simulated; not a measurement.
{"material": "amorphous Ge₁₆S₈₄", "nominal_atomic_percent": {"Ge": 16.0, "S": 84.0}, "how_its_cells_were_made": "A learned potential (a NEP) cooled 6 melts of about 100 atoms (starting temperature 1200 K) at 0.7 K/ps, under 0.3 GPa, and another, PET-MAD, annealed them. VASP, in r²SCAN+rVV10 without spin, then relaxed each glass's atoms and volume at 0 K. The melts were cooled under a load, which was chosen to bring six trial glasses near their measured densities. So fast a quench leaves more disorder than a real glass has, and the composition may really crystallise or unmix.", "cell": "Number 5 of 6. One cell's values scatter about the glass's.", "atoms_in_the_cell": {"Ge": 16, "S": 84}, "structure": {"method": "A learned potential's quench, last relaxed in r²SCAN+rVV10 by our DFT code.", "cubic_cell_side_angstrom": 14.061, "positions_angstrom": {"Ge": [[13.43, 13.03, 0.04], [6.14, 1.07, 2.32], [7.47, 4.44, 6.97], [12.96, 12.71, 2.9], [2.05, 10.74, 5.79], [5.85, 12.73, 0.11], [0.83, 13.92, 11.33], [5.33, 8.04, 1.81], [0.74, 4.34, 6.48], [0.96, 2.08, 8.89], [10.1, 7.33, 3.3], [7.03, 6.5, 4.41], [1.52, 7.51, 5.94], [5.51, 9.56, 12.91], [1.03, 12.8, 8.2], [8.98, 3.41, 9.26]], "S": [[0.88, 11.97, 10.25], [2.29, 3.0, 7.38], [5.8, 0.99, 11.03], [4.99, 9.26, 3.66], [1.85, 10.15, 3.62], [0.82, 8.34, 10.52], [2.32, 1.25, 10.44], [11.6, 4.11, 0.01], [12.44, 0.33, 1.5], [9.24, 0.2, 3.01], [4.09, 7.83, 12.75], [8.9, 13.27, 9.01], [4.81, 4.05, 12.13], [9.62, 0.96, 4.87], [3.25, 12.89, 7.87], [12.76, 0.56, 11.49], [0.59, 13.38, 4.21], [13.21, 8.85, 9.4], [6.0, 13.25, 3.49], [3.41, 7.91, 0.64], [13.8, 0.53, 7.88], [5.86, 6.01, 2.58], [3.48, 12.46, 5.86], [11.05, 6.86, 11.03], [4.91, 0.62, 0.49], [13.02, 8.33, 13.28], [7.57, 0.87, 12.26], [6.49, 4.56, 13.25], [8.11, 4.59, 4.83], [3.54, 2.12, 4.25], [6.99, 9.79, 11.25], [5.71, 10.05, 8.29], [6.83, 12.03, 2.04], [1.06, 4.85, 4.32], [8.95, 5.43, 8.31], [13.64, 11.25, 1.34], [8.27, 8.33, 4.09], [7.49, 2.41, 7.87], [13.67, 3.56, 9.96], [10.23, 0.48, 8.09], [5.57, 2.95, 10.56], [10.75, 2.0, 9.36], [11.29, 6.32, 4.94], [10.81, 5.98, 0.25], [12.12, 7.97, 5.82], [11.69, 1.1, 4.94], [13.84, 8.38, 4.76], [5.92, 7.08, 6.28], [13.31, 3.94, 1.15], [0.73, 4.96, 0.18], [5.39, 5.22, 7.02], [12.64, 3.74, 6.66], [6.9, 8.92, 0.48], [12.16, 12.79, 12.27], [8.3, 1.57, 1.8], [1.5, 3.73, 12.77], [11.4, 9.48, 13.06], [2.85, 8.99, 6.91], [7.86, 5.37, 11.99], [12.08, 7.17, 9.21], [8.84, 9.17, 7.76], [2.05, 1.85, 2.83], [0.13, 11.32, 6.8], [7.26, 10.28, 6.97], [1.9, 13.88, 2.7], [9.35, 5.9, 1.71], [6.1, 11.16, 9.97], [7.51, 12.95, 12.59], [0.53, 9.28, 12.32], [5.22, 2.84, 3.32], [10.34, 10.69, 2.74], [4.28, 11.36, 13.34], [11.35, 8.94, 2.35], [1.42, 13.61, 13.43], [0.88, 6.24, 7.63], [9.04, 3.73, 11.48], [2.65, 6.15, 4.55], [12.27, 3.05, 4.73], [11.4, 11.69, 4.19], [10.0, 11.65, 9.68], [1.08, 4.62, 10.96], [10.34, 10.53, 7.99], [3.73, 10.76, 3.04], [10.13, 8.55, 11.48]]}}, "density": {"method": "The volume that VASP's r²SCAN+rVV10 gave after the learned potential's quench.", "known_error": "It was about 4% under the measured density in 32 chalcogenide glasses and films.", "g_per_cm3": 2.3}, "thermal_conductivity": {"method": "Calculated by the harmonic theory of Allen and Feldman, in r²SCAN+rVV10 without spin, by our plane-wave PAW DFT code. That relaxed the cell's atoms again at its volume, to 0.003 eV/Å, and found its force constants by perturbation theory, at 300 eV and Γ. They were interpolated to 4×4×4 wavevectors, with the long-ranged forces of the Born charges. A mode's diffusivity sums its couplings to the others by the heat flux, and we gave that sum's delta function a Gaussian's standard deviation of 0.65 meV, which is four spacings of the lower half of the modes. The modes have Bose–Einstein statistics, and the structure is frozen at every temperature. Anharmonicity, the long free paths of sound waves, any electrons' heat and a film's interfaces are left out.", "known_error": "It usually reads low, and it failed its check on changes. For about 35 chalcogenide glasses and films at room temperature, it gave a median of about 0.75 of the measured value, and 0.6 to 1.15 for eight in ten. Most bulk selenides read about 0.7, as did Ge₂Sb₂Te₅, the best-measured film, while one laboratory's films and two Te-rich glasses mostly read high. It followed the changes among bulk Ge–Ga–Se glasses, but among like tellurides it did worse than assuming none. Other temperatures are unchecked, and many such glasses soften or crystallise below 600 K.", "cautions": ["Some of these results are doubtful; see the notes after them."], "at_300_k_w_per_m_k": 0.168, "along_x_y_and_z_at_300_k_w_per_m_k": [0.135, 0.187, 0.184], "by_temperature_w_per_m_k": {"100 K": 0.143, "150 K": 0.156, "200 K": 0.162, "250 K": 0.166, "300 K": 0.168, "400 K": 0.171, "500 K": 0.172, "600 K": 0.173}, "notes_on_the_results": {"cautions": ["In this cell, some interpolated modes away from Γ are imaginary, and are left out."]}}, "dielectric_response": {"method": "Perturbation theory in r²SCAN+rVV10 by our DFT code, on one shifted k-point, with the ions' part from the harmonic modes at Γ. One soft mode can dominate that part in a cell.", "known_error": "These weren't checked against measurements, and defect levels in a quenched cell's gap can inflate them. In 99 chalcogenide cells the electronic constant was a median 6% above that of a method in VASP, and the static one 9%.", "electronic_dielectric_constant": 4.37, "static_dielectric_constant": 5.27, "mean_born_charges_e": {"Ge": 2.42, "S": -0.46}}, "run_times": ["r²SCAN+rVV10 relaxation, perturbation theory with a field and Allen–Feldman sums in our DFT code (100 atoms): 484 s on 16 vCPUs (AMD EPYC)."]}